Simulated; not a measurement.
{"formula": "CaAu2F8", "space_group": "Pnnm", "property": "electric field gradients and quadrupole couplings", "method": {"name": "r²SCAN", "program": "dft", "known_error": "These runs use's own PAW data, which differ from the ground state's."}, "notes": ["The gradients are for atoms at rest. Vzz is the tensor's principal value of largest size. A coupling is the size of eQVzz/h, for the isotope's tabulated quadrupole moment Q (Stone, IAEA, INDC(NDS)-0833, 2021). A site's number counts its element's sites in the structure's order.", "Spin–orbit coupling is left out, which can move the gradients at and beside Au. In our tests it moved some heavy elements' by next to nothing, and Bi's in Bi₂Se₃ by over half.", "The remaining notes are on the crystal's structure and ground state.", "In our tests on compounds of Rh, Ir, Pd, Pt or Au with oxygen or a halogen, the gap in r²SCAN was typically 30 to 50% narrower than HSE06's, which may itself be too wide.", "With spin–orbit coupling a gap in r²SCAN is usually too narrow, so it needn't be nearer the real one than the gap without."], "caution": "The crystal's structure or ground state is in some doubt; see the notes after the results.", "values": {"sites": {"Ca": {"Vzz_1e21_V_per_m2": 2.3, "asymmetry": 0.02, "isotope": "43Ca", "quadrupole_coupling_size_MHz": 2.27, "highest_NQR_line_MHz": 0.486}, "Au": {"Vzz_1e21_V_per_m2": -19.5, "asymmetry": 0.29, "Vzz_axis": "at 88° to its shortest bond (to F)", "isotope": "197Au", "quadrupole_coupling_size_MHz": 258, "highest_NQR_line_MHz": 131}, "F1": {"Vzz_1e21_V_per_m2": 21.9, "asymmetry": 0.1}, "F2": {"Vzz_1e21_V_per_m2": 22.3, "asymmetry": 0.04}}}, "structure": {"cell": {"a": 5.538, "b": 10.962, "c": 5.667}, "sites": [["Ca", "2a", 0, 0, 0], ["Au", "4g", 0.1868, 0.3073, 0], ["F", "8h", 0.1559, 0.1776, 0.2281], ["F", "8h", 0.2146, 0.432, 0.2394]], "relaxed_in": "r²SCAN", "starting_structure": "a guess, made by putting other elements into another crystal's structure, and relaxing or resizing it with learned potentials"}, "ground_state": {"method": "r²SCAN", "program": "dft", "energy_above_hull_meV_per_atom": 28, "magnetic_order": "none"}, "notes_on_the_results": {"notes": ["By Löwdin's projections in the DFT code, Au's d orbitals hold 8.81 electrons, and dxy + dx²−y² − (dxz + dyz)/2 − dz² is −0.91, with z along the axis of Vzz. These counts move charge from anions to cations, so they compare only between sites with like neighbours, and to about 0.03 electron. A positive imbalance makes Vzz more positive, but uneven p orbitals, which aren't counted, often outweigh it.", "The gradient at Au is less sure than the known error says. Those of linear gold(I) were 11 to 38% too small, and those of square-planar gold(III) up to 1.9 mm/s off, most of all where the measured one is near zero.", "The remaining notes are on the crystal's structure and ground state.", "The crystal's relaxation began in space group P2_1/c with 22 atoms in the primitive cell, and ended within 0.03 Å of the higher symmetry of space group Pnnm.", "The crystal lies 28 meV per atom above another structure of this formula, one built by analogy with a form of CdAu₂F₈, in space group P4/mcc."]}, "run_times": {"this_property": ["r²SCAN single point with electric field gradients (22 atoms, 120 k-points): 32 s on 4 vCPUs (Intel Xeon).", "r²SCAN single point (22 atoms, 120 k-points): 13 s on 16 vCPUs (AMD EPYC).", "Together these used 5.6 vCPU-minutes."]}}